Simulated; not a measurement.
{"material": "amorphous Ni₅₅N₂₀Al₁₄B₁₁", "nominal_atomic_percent": {"Al": 14.0, "B": 11.0, "N": 20.0, "Ni": 55.0}, "how_its_cells_were_made": "The learned potential PET-MAD-S 1.6 cooled 6 melts of about 100 atoms (starting temperature 2500 to 2800 K) at 69 to 77 K/ps, with its pressure corrected to DFT's, to 45% of their starting temperature, and then to 300 K in a few ps. VASP, in r²SCAN at one k-point, without spin, then relaxed each glass's atoms and volume at 0 K. Springs keep nitrogen atoms from pairing while a cell is hot, so a real melt might lose that nitrogen as gas. So fast a quench leaves more disorder than a real glass has, and the composition may really crystallise or unmix.", "cell": "Number 2 of 6. One cell's values scatter about the glass's.", "atoms_in_the_cell": {"Al": 14, "B": 11, "N": 21, "Ni": 56}, "structure": {"method": "A learned potential's quench, relaxed in r²SCAN by VASP.", "cubic_cell_side_angstrom": 10.263, "positions_angstrom": {"Al": [[3.2, 3.24, 0.54], [5.37, 4.27, 6.54], [1.07, 4.11, 2.77], [3.92, 5.68, 2.06], [6.04, 0.44, 3.27], [5.54, 5.85, 9.18], [1.27, 4.76, 8.82], [0.82, 9.91, 8.54], [8.22, 5.21, 1.35], [7.52, 2.6, 0.45], [3.83, 0.13, 8.66], [9.76, 1.8, 4.4], [1.75, 8.82, 4.38], [8.66, 4.67, 6.99]], "B": [[7.07, 0.49, 6.84], [2.02, 6.2, 4.1], [8.63, 2.56, 8.08], [9.68, 1.3, 1.41], [5.7, 3.75, 1.94], [7.03, 7.68, 8.17], [1.15, 3.37, 5.65], [8.99, 6.08, 3.4], [6.02, 7.87, 5.55], [5.64, 9.97, 9.92], [0.37, 3.25, 0.41]], "N": [[5.04, 6.56, 3.25], [4.4, 2.65, 6.28], [10.06, 1.09, 2.74], [4.44, 9.84, 2.69], [2.38, 0.04, 5.45], [3.36, 1.5, 10.05], [8.83, 8.21, 0.16], [9.77, 0.17, 5.46], [9.65, 5.03, 2.66], [7.06, 3.73, 1.92], [1.25, 6.55, 9.63], [1.5, 3.35, 1.2], [4.74, 6.57, 0.48], [4.39, 3.87, 1.84], [1.37, 8.15, 1.92], [3.07, 4.56, 9.41], [2.23, 5.56, 2.92], [9.39, 2.57, 0.75], [0.8, 3.16, 4.33], [7.07, 9.1, 2.2], [3.13, 7.44, 7.41]], "Ni": [[7.08, 8.6, 4.03], [8.46, 7.75, 1.96], [4.28, 0.33, 1.03], [5.78, 7.7, 1.68], [2.97, 6.31, 10.14], [2.68, 9.15, 6.89], [9.79, 6.67, 10.23], [0.46, 6.68, 2.36], [5.67, 2.07, 5.04], [8.49, 0.0, 2.59], [6.87, 6.3, 3.34], [4.57, 8.27, 3.87], [6.87, 0.3, 0.95], [8.88, 8.66, 8.58], [9.09, 0.67, 7.2], [2.88, 9.05, 2.18], [3.48, 5.62, 7.55], [4.56, 8.33, 9.88], [6.79, 6.23, 6.87], [8.33, 6.61, 5.12], [4.91, 7.67, 7.26], [1.52, 8.25, 0.11], [9.29, 4.12, 9.36], [3.66, 0.27, 4.15], [4.51, 3.71, 8.65], [9.51, 8.91, 4.3], [7.86, 6.02, 9.07], [0.08, 8.92, 6.49], [7.49, 1.07, 8.86], [7.81, 2.56, 6.23], [7.45, 2.53, 3.52], [3.56, 1.07, 6.4], [0.58, 9.68, 2.33], [1.0, 5.2, 6.49], [6.96, 3.67, 8.54], [1.11, 1.01, 6.37], [5.06, 6.23, 5.08], [2.1, 1.72, 8.53], [7.03, 8.34, 10.05], [0.21, 3.04, 7.37], [5.37, 1.75, 9.79], [6.09, 9.51, 8.11], [7.66, 8.65, 6.46], [9.96, 1.68, 9.34], [5.57, 9.86, 5.75], [2.64, 7.01, 5.69], [9.38, 6.84, 7.19], [1.76, 0.47, 0.34], [0.36, 6.9, 4.96], [2.73, 3.38, 6.8], [7.05, 4.5, 4.98], [9.49, 4.39, 4.73], [1.36, 7.39, 7.97], [5.62, 1.79, 7.43], [9.53, 9.9, 0.27], [7.83, 0.48, 5.01]]}}, "density": {"method": "The volume that VASP's r²SCAN gave after the learned potential's quench.", "known_error": "Against 31 measured amorphous metals it was 3% high on average, and its root-mean-square error in a change was 9%.", "g_per_cm3": 6.26}, "resistivity": {"method": "Calculated by the Kubo–Greenwood formula, in r²SCAN without spin, by our plane-wave PAW DFT code, at 500 eV on a shifted 3×3×3 mesh. The formula's delta function is broadened to a half-width of 0.1 eV at 1/e of its height. The conductivity is averaged over the axes. The structure is VASP's relaxed one, with no thermal motion, so the temperature enters only by the Fermi function. Spin–orbit coupling, localisation beyond the cell, and a real sample's impurities, voids and surfaces are left out.", "known_error": "It narrowly missed our bar on 93 measured amorphous metals with under 40% of Mn, Fe and Co. It was about 10% low on average, and the root-mean-square error of the logarithm was 26% (32% among films), against 53% for one constant. By a split made afterwards, the 71 that are based on transition metals give 21% against 28%, with 83% of clearly different pairs in the right order, where our bar is 85%. All ten that measure over 300 µΩ cm came out at 0.4 to 0.7 of that. Only one of the 93 held nitrogen, and none was a boride or phosphide of an early transition metal.", "at_300_k_microohm_cm": 246.0, "at_other_broadenings_microohm_cm": {"0.05 eV": 263.0, "0.2 eV": 225.0, "0.4 eV": 220.0}, "notes_on_the_results": {"cautions": ["The ten checked alloys that were calculated at over 200 µΩ cm came out at 0.5 to 1.4 of their measured values, and mostly too low."]}}, "density_of_states": {"method": "Our sums over the same levels, in r²SCAN without spin, by our plane-wave PAW DFT code, each broadened by exp(−x²/s²) with s = 0.15 eV, and counting both spins.", "known_error": "It wasn't checked against measurements. A measured Sommerfeld coefficient is larger than the bare one, by the electrons' coupling to vibrations and spins.", "at_the_fermi_level_per_ev_and_atom": 0.52}, "run_times": ["r²SCAN ground state and Kubo–Greenwood sums in our DFT code (102 atoms): 131 s on 16 vCPUs (AMD EPYC)."]}